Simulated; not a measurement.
{"formula": "KAcO2", "space_group": "R-3m", "property": "electric field gradients and quadrupole couplings", "method": {"name": "r²SCAN", "program": "dft", "known_error": "In our tests on 74 crystals, 83 quadrupole couplings of various elements lay typically 10% from the measured ones, and within 25% four times in five, though small ones can be far off."}, "notes": ["The gradients are for atoms at rest. Vzz is the tensor's principal value of largest size. A coupling is the size of eQVzz/h, for the isotope's tabulated quadrupole moment Q (Stone, IAEA, INDC(NDS)-0833, 2021).", "We haven't compared a gradient at Ac with measurement, so the known error doesn't cover it.", "The values leave out spin–orbit coupling.", "The remaining notes are on the crystal's structure and ground state.", "The gap in r²SCAN is typically 20 to 30% too narrow, by our tests.", "With spin–orbit coupling a gap in r²SCAN is usually too narrow, so it needn't be nearer the real one than the gap without."], "structure": {"cell": {"a": 3.855, "c": 18.797}, "sites": [["K", "3a", 0, 0, 0], ["Ac", "3b", 0, 0, 0.5], ["O", "6c", 0, 0, 0.2325]], "relaxed_in": "r²SCAN", "starting_structure": "a calculated one from the Alexandria database"}, "values": {"sites": {"K": {"Vzz_1e21_V_per_m2": -1.14, "asymmetry": 0.0, "Vzz_axis": "along c", "isotope": "39K", "quadrupole_coupling_size_MHz": 1.67, "highest_NQR_line_MHz": 0.833}, "Ac": {"Vzz_1e21_V_per_m2": 41.4, "asymmetry": 0.0}, "O": {"Vzz_1e21_V_per_m2": 1.08, "asymmetry": 0.0, "isotope": "17O", "quadrupole_coupling_size_MHz": 0.665, "highest_NQR_line_MHz": 0.2}}}, "ground_state": {"method": "r²SCAN", "program": "dft", "energy_above_hull_meV_per_atom": 0, "magnetic_order": "none"}, "run_times": {"this_property": ["r²SCAN single point with electric field gradients (4 atoms, 500 k-points): 9 s on 4 vCPUs (Intel Xeon)."]}}